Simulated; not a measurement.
{"formula": "YMgAl4", "space_group": "Immm", "property": "orbital make-up of the electronic states", "method": {"name": "r²SCAN, with Löwdin's projections of the states", "program": "our DFT code", "known_error": "In our tests on 61 crystals, our DFT code and VASP agreed within 0.05 eV on a centre and 1 point on a share nine times in ten, but another choice of orbitals often changes a share by 10 to 60% of itself, and typically moves a centre by 0.1 eV, or by 0.3 for an early metal's d and 0.7 for a metal's p."}, "notes": ["Our DFT code projects the states on free atoms' orbitals, made orthogonal by Löwdin's method, and our own script averages over energy, so counts and shares are approximate.", "A shell's centre is the mean energy of the middle 80% of its filled states, over all its element's atoms, and its marks are the means around their 10% and 90% points. Its count includes its share of the bonds, so a formally empty shell has one too.", "Energies are from the Fermi level, and states are counted down to −17 eV. A shell may have gaps between its marks, so its centre is a mean and needn't be a level. Weight in a distant band can pull a mark far out, and the centre too.", "Densities of states are of both spins, and are converged to about 5%, except beside narrow peaks and in dips. Those at the Fermi level are averaged over about 0.1 eV, so beside a steep edge they take in its tail.", "The rest of the states lies in shells that aren't named, such as most elements' outer s, or in no orbital, as between the atoms. Most metals' empty p shells aren't projected on, so their neighbours' counts and shares take in part of that weight.", "The d shell of Y is wide enough to take in part of the neighbours' states, so its weight in the filled states and at the Fermi level can be too high."], "caution": "The crystal's structure or ground state is in some doubt; see the notes after the results.", "structure": {"cell": {"a": 4.465, "b": 6.59, "c": 8.109}, "sites": [["Y", "2a", 0, 0, 0], ["Mg", "2d", 0.5, 0, 0.5], ["Al", "8l", 0, 0.2184, 0.3361]], "relaxed_in": "r²SCAN", "starting_structure": "a calculated one from the Alexandria database"}, "values": {"filled_shells": {"Y 4d": {"electrons_per_atom": 2.5, "centre_eV": -2.05, "lower_mark_eV": -5.7, "upper_mark_eV": -0.3}, "Al 3p": {"electrons_per_atom": 2.4, "centre_eV": -3.04, "lower_mark_eV": -6.7, "upper_mark_eV": -0.8}}, "states_at_the_fermi_level_per_eV_per_atom": 0.35, "mean_states_per_eV_per_atom_in_ranges_from_the_fermi_level": {"−1.5 to 0 eV": 0.42, "−0.3 to 0 eV": 0.37, "0 to 0.3 eV": 0.29, "0 to 1.5 eV": 0.38}, "shares_at_the_fermi_level_percent": {"Al 3p": 46, "Y 4d": 38, "the rest": 16}, "states_at_the_fermi_level_per_eV_per_atom_of_its_element": {"Y 4d": 0.8, "Al 3p": 0.24}}, "ground_state": {"method": "r²SCAN", "program": "our DFT code", "energy_above_hull_meV_per_atom": 37, "magnetic_order": "none"}, "notes_on_the_results": {"notes": ["Within 1.5 eV of the Fermi level the density of states, per eV and atom and averaged over about 0.1 eV, is highest (0.56) at +1.30 eV. Within 1.5 eV of the Fermi level it is lowest (0.18) at +0.40 eV.", "The remaining notes are on the crystal's structure and ground state.", "Another structure of this formula, one from the Materials Project in space group P-3m1, lies 9 meV per atom below the crystal."]}, "run_times": {"this_property": ["Our DFT code, r²SCAN single point with density of states (6 atoms, 10×10×10 k-mesh, 18×18×18 k-mesh for the density of states): 16 s on 16 vCPUs (AMD EPYC)."]}}